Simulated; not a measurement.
{"formula": "Cu2CoSnSe4", "space_group": "I-42m", "property": "surface energy and band edges", "of": {"face": "(1 1 2)", "terminations": ["Cu2CoSn, with Se at 0.67 Å beneath it as cut", "3 Se, with Se at 0.19 Å beneath it as cut"]}, "method": {"name": "r²SCAN on a slab", "program": "dft"}, "notes": ["Those differ slightly, which adds to the error of any difference between the runs, and can by itself fail a check.", "The cut breaks 3.6 Cu–Se (2.40 Å), 1.8 Co–Se (2.41 Å) and 1.8 Sn–Se (2.59 Å) bonds per nm², for the two new faces together.", "The slab's two sides differ, so its energy and stress are their means, and any pair of numbers is in the order of the terminations.", "The slab is bare and stoichiometric. A learned potential (PET-OMat) chose its cut.", "The values leave out spin–orbit coupling.", "The remaining notes are on the crystal's structure and ground state.", "r²SCAN can choose the wrong magnetic order, or give one to a crystal that really has none."], "caution": "Some of these results are doubtful; see the notes after them.", "values": {"mean_surface_energy_J_per_m2": null, "ionisation_energy_eV": null, "electron_affinity_eV": null}, "structure": {"cell": {"a": 5.667, "c": 11.283}, "sites": [["Cu", "4d", 0, 0.5, 0.25], ["Co", "2a", 0, 0, 0], ["Sn", "2b", 0, 0, 0.5], ["Se", "8i", 0.2359, 0.2359, 0.1328]], "relaxed_in": "r²SCAN", "starting_structure": "a measured one from the Crystallography Open Database", "slab": {"atoms": 96, "thickness_A": 19.6, "surface_cell": {"a": 10.59, "b": 10.59, "gamma": 81.6}}}, "ground_state": {"method": "r²SCAN", "program": "dft", "energy_above_hull_meV_per_atom": 0, "magnetic_order": "antiferromagnetic"}, "notes_on_the_results": {"notes": ["As cut, the slab has an electric field inside, from a polar cut or from charge that passes between its sides, and it wasn't relaxed. Another termination of this face needn't have one. Such a field tilts a slab's levels, and makes its energy depend on its thickness. So its figures are unreliable, and none is given as a value.", "The remaining notes are on the crystal's structure and ground state.", "Without a U, the gap in r²SCAN of a compound with moments on an open d shell can be several times too narrow."], "on_the_method": {"known_error": "None applies, since it gives no value."}}, "run_times": {"this_property": ["The learned potential PET-OMat, first guess at the structure, which DFT may not use (16 atoms): 10 s on 4 vCPUs (AMD EPYC).", "The learned potential PET-OMat, screening and relaxations of candidate slabs, 3 runs (at most 96 atoms): from 64 s (1 face) to 3.9 min (13 faces) on 16 vCPUs, summing to 6.7 min.", "r²SCAN relaxation in a fixed cell, 6 runs (spin-polarised, cell with vacuum): from 55 s (32 atoms, 8 k-points, 4 steps) to 17 min (64 atoms, 9 k-points, 8 steps) on 16 vCPUs (AMD EPYC), summing to 45 min.", "r²SCAN relaxation in a fixed cell (80 atoms, 18 k-points, spin-polarised, cell with vacuum, 4 steps): 5.3 min on 32 vCPUs (AMD EPYC).", "r²SCAN single point, 13 runs (spin-polarised): from 26 s (32 atoms, 6 k-points, cell with vacuum) to 16 min (48 atoms, 40 k-points, cell with vacuum) on 16 vCPUs (AMD EPYC), summing to 57 min.", "r²SCAN single point, 4 runs (spin-polarised, cell with vacuum): from 10 min (64 atoms, 36 k-points) to 22 min (80 atoms, 40 k-points) on 32 vCPUs, summing to 63 min.", "r²SCAN single point with band energies, 2 runs (spin-polarised): 24 s (16 atoms, 64 k-points, bands at 1 k-point) and 3.9 min (48 atoms, 15 k-points, bands at 18 k-points, cell with vacuum) on 16 vCPUs (AMD EPYC).", "r²SCAN single point with band energies (16 atoms, 25 k-points, bands at 1 k-point, spin-polarised): 21 s on 4 vCPUs (AMD EPYC).", "HSE06 single point with band energies (16 atoms, 25 k-points, bands at 6 k-points, spin-polarised): 3.0 min on 16 vCPUs (AMD EPYC).", "HSE06 single point (32 atoms, 6 k-points, spin-polarised, cell with vacuum): 5.8 min on 16 vCPUs (AMD EPYC).", "HSE06 single point (64 atoms, 4 k-points, spin-polarised, cell with vacuum): 13 min on 32 vCPUs (Intel Xeon).", "HSE06 single point, with its SCF unconverged (48 atoms, 6 k-points, spin-polarised, cell with vacuum): 16 min on 32 vCPUs (AMD EPYC).", "HSE06 single point, unfinished (48 atoms, 6 k-points, spin-polarised, cell with vacuum): 13 h on 32 vCPUs (AMD EPYC).", "r²SCAN single point (96 atoms, 36 k-points, spin-polarised, cell with vacuum): 5.2 h on 32 vCPUs (Intel Xeon).", "r²SCAN relaxation in a fixed cell (96 atoms, 16 k-points, spin-polarised, cell with vacuum, 6 steps): 15 min on 32 vCPUs (AMD EPYC).", "r²SCAN single point (96 atoms, 36 k-points, spin-polarised, cell with vacuum): 44 min on 32 vCPUs (Intel Xeon).", "r²SCAN single point (64 atoms, 4 k-points, spin-polarised, cell with vacuum): 3.2 min on 16 vCPUs (AMD EPYC).", "Together these used 684 vCPU-hours.", "These runs were for 4 cuts of its faces together."]}}